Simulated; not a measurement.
{"formula": "KGe3AsP2", "space_group": "Pmc2_1", "property": "refractive index and optical absorption", "method": {"name": "r²SCAN+rVV10 by independent particles, moved to HSE06's gap, without excitons, local fields, phonons or spin–orbit coupling", "program": "dft", "known_error": "In our tests on 54 crystals with direct gaps over 1.2 eV, it missed the refractive index measured below the gap by 3% on average, while Abbe numbers were about a quarter too high, and absorption near the edge was often only half the measured."}, "notes": ["The onsets share the error of HSE06's gap. In our tests on 150 semiconductors to which it gave 1 to 4 eV, HSE06 missed the measured gap by 0.3 eV on average, and was up to about 1 eV too narrow in ionic ones.", "Coordinates of k are in the reciprocal axes of the conventional cell.", "The remaining notes are on the crystal's structure and ground state.", "The gap in r²SCAN+rVV10 is typically 20 to 30% too narrow, by our tests."], "caution": "Some of these results are doubtful; see the notes after them.", "values": {"refractive_index_at_long_wavelengths": 2.97, "electronic_permittivity": 8.83, "refractive_index_at_589_nm": 3.48, "refractive_index_at_589_nm_by_polarisation": {"along a": 3.57, "along b": 3.16, "along c": 3.68}, "birefringence_at_long_wavelengths": 0.286, "birefringence_at_589_nm": 0.52, "abbe_number": null, "onset_of_direct_absorption_at_1_per_μm_eV": 2.04, "onset_above_band_gap_eV": 0.42, "onset_of_direct_absorption_at_10_per_μm_eV": 2.68, "direct_absorption_at_589_nm_per_μm": 1.6, "efficiency_of_an_ideal_solar_cell_0.5_μm_thick_by_direct_absorption_percent": 16.6}, "structure": {"cell": {"a": 3.693, "b": 9.138, "c": 10.583}, "sites": [["K", "2a", 0, 0.1024, 0], ["Ge", "2a", 0, 0.2479, 0.291], ["Ge", "2a", 0, 0.486, 0.8596], ["Ge", "2b", 0.5, 0.3348, 0.5909], ["As", "2b", 0.5, 0.4192, 1.0024], ["P", "2a", 0, 0.2838, 0.721], ["P", "2b", 0.5, 0.1738, 0.4223]], "relaxed_in": "r²SCAN+rVV10", "starting_structure": "a calculated one, made by putting other elements into a structure from the Materials Project or the Crystallography Open Database and relaxing it with the learned potential PET-OMat"}, "ground_state": {"method": "r²SCAN+rVV10", "program": "dft", "energy_above_hull_meV_per_atom": 14, "magnetic_order": "none"}, "notes_on_the_results": {"notes": ["Every transition is moved up by 0.36 eV, which makes the least direct gap 1.93 eV, as in HSE06. The band gap in HSE06 is 1.62 eV, and without phonons nothing is absorbed between the two.", "The transition across r²SCAN+rVV10's least direct gap, at a point near k = (0, 0, 0.44), is weak: its Kane energy 2|p|²/m is 0.16 eV, as a mean over polarisations (0.00 along a, 0.15 along b and 0.34 along c). That is summed over the 2 transitions within about 0.03 eV of the lowest. The first transition at that point whose mean Kane energy is 1 eV or more lies 0.66 eV higher.", "Some polarisation reaches 1 per μm at 1.98 eV, and at 2.30 eV all of them do, a spread of 0.32 eV. By axis, it is first reached at 2.30 eV along a, 2.16 eV along b and 1.98 eV along c.", "Up to 9 eV, the mean ε₂, smoothed by 0.1 eV, has a peak of 16 at 5.0 eV.", "Light of 589 nm lies above the direct gap, so the index there is the real part of a complex one, which we haven't tested and which can change fast with the wavelength. The mean index rises by 0.4820 from 656 to 486 nm, for an Abbe number of 5.2, which doesn't count, since the crystal absorbs at or near those wavelengths.", "Sunlight (AM1.5G) offers 24.7 mA/cm² above the band gap of 1.62 eV, of which a film 500 nm thick on a mirror, with no reflection at its front, absorbs 13.8 by direct transitions. With only the radiative loss of a perfect absorber with that gap, a film's efficiency would be 16.6%. With so indirect a gap a real film also absorbs with a phonon's help, as silicon does, and could be far more efficient."]}, "run_times": {"this_property": ["HSE06 single point with band energies (14 atoms, 48 k-points, bands at 2 k-points): 59 s on 16 vCPUs (Intel Xeon).", "r²SCAN+rVV10 single point with independent-particle optics (14 atoms, 60 k-points, 30-point k-mesh for the optics, 141 bands, k·p interpolation between the k-points): 59 s on 4 vCPUs (AMD EPYC).", "r²SCAN+rVV10 single point with independent-particle optics (14 atoms, 60 k-points, 1 k-point for the optics, 25 empty bands): 40 s on 4 vCPUs (AMD EPYC).", "Together these used 22 vCPU-minutes."]}}